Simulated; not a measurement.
{"what": "Modifying a surface, as before an etch: Cl replaced by F, on Si(111), with one Cl on each top Si atom", "coverage": "9 exchanges in the cell, which is 7.8 per nm², or 1 for each (1×1) cell of the unreconstructed face", "series": "The coverage changes, through 1, 3, 6 and 9 in the cell.", "method": "Plane-wave PAW DFT in our DFT code, with a smooth cutoff centred on 570 eV, a Γ-centred 3×3 mesh, a dipole correction, and Gaussian smearing of 0.02 eV, extrapolated to zero. Slabs and gases were relaxed in r²SCAN+rVV10. RPBE, rev-vdW-DF2 and HSE06 are single points on the r²SCAN+rVV10 structures and lattice, and of those only rev-vdW-DF2 has dispersion. The cell keeps the untreated lattice, so a modified layer can be strained. Energies have no zero-point, thermal or spin–orbit terms, and none is a barrier. Each slab's energy had a search for lower electronic states, spin-polarised ones included (a lighter one in HSE06). Each gas is the lowest of a few shapes, in each functional's own lowest spin, which needn't be the measured ground state.", "starting_surface": "Cl₉H₉Si₅₄, over 115.2 Å². The slab was cut from the bulk crystal, with 3 bilayers and an H-capped back. The lowest bilayer and its H are held.", "search": "Basin hopping with short anneals, on the learned potentials PET-MAD-XS and PET-MAD-S (1.6), which have no spin, tried 17,169 structures, with the added atoms on the surface, in its bonds and beneath it. The lowest structures on like materials and from other starting surfaces were also tried here, first on a learned potential. The surface's own atoms could move, but none was added or lost beyond the exchange, which fixes only the net composition. A structure didn't count if a molecule had come off, if two like added atoms had bonded, if one lay among the held atoms, or if it stood over 6 Å above the starting top. DFT calculated 8 of them and relaxed 2, with PET-MAD-S choosing the optimiser's steps. The lowest in this cell needn't be the real surface's form, nor one that it can reach.", "known_errors": "This kind's check against measurements passed for structures, and missed for energies and levels. In r²SCAN+rVV10, 25 bond lengths of adatoms on metals, Si and Ge were off by a mean 1.3% (0.03 Å), and the commonest site was right in all 30 layers, though for I on Ni(100) the lowest structure was a rebuilt one, and not the measured overlayer. It overbound H, O, Cl and I on metals by a mean 12% of the bond to the free atom (0.41 eV in 14 cases, against a mark of 8%), and by 28% in the four with a halogen. On those 14, rev-vdW-DF2 erred by 12% and RPBE by 5%. They take the lowest calculated coverage, which can be below the measured one. In r²SCAN+rVV10, eight changes of a work function, ionisation energy or electron affinity were off by a mean 38% (0.51 eV, against a mark of 25%), and 11 of 12 measured signs were right. The largest error was 87% (2.6 eV), for O on diamond, where the search found a rebuilt layer that the real surface needn't have. No binding energy was checked on a semiconductor. Against nine measured enthalpies of reactions among main-group gases, the bare electronic energies were off by a mean 2% (0.16 eV) in r²SCAN+rVV10, 8% in RPBE, 5% in rev-vdW-DF2 and 2% in HSE06. Against four of tungsten's fluorides, which also lack spin–orbit coupling, r²SCAN+rVV10 overbound by a mean 7% (0.9 eV). Removal energies haven't been checked against measurements, and aren't etch rates. They can jump by several eV between coverages, with how well the hole heals. Of about 1,600 whose remaining atoms another calculation also reached, a fifth were over 10% lower with the rest in its lowest known form. RPBE's removal energies can be far below the others'. In one test each on Si, TiN and HfO₂, relaxing the slabs in RPBE at its own volume raised them by 1, 5 and 19% (up to 0.65 eV), which closed under a fifth of that difference. A second search, twice as hard and from another seed, ended over 0.05 eV a cell above or below the first in 3 of 78 plain overlayers, and in 33 of 76 rebuilt layers. Those 33 differed by a median 3% of the mean reaction energy (0.04 eV), and four by over 10%. On the same structures and one k-point, VASP differed from our DFT code by a mean 0.7% in both 173 reaction energies (0.01 eV) and 100 removal energies (0.03 eV).", "lowest_structure_in_r²SCAN+rVV10": "The added atoms lie on the surface, and break none of its back bonds.", "reaction_energies_eV (negative is downhill)": [{"reaction": "Cl(surface) + HF(g) → F(surface) + HCl(g)", "mean_from_the_starting_surface": {"r²SCAN+rVV10": -0.16, "RPBE": -0.27, "rev-vdW-DF2": -0.12, "HSE06": -0.2}, "methods_on_its_sign": "they agree", "mean_from_6_to_9_in_the_cell": {"r²SCAN+rVV10": -0.15, "RPBE": -0.21, "rev-vdW-DF2": -0.11, "HSE06": -0.17}}, {"reaction": "Cl(surface) + 1/2 F₂(g) → F(surface) + 1/2 Cl₂(g)", "mean_from_the_starting_surface": {"r²SCAN+rVV10": -2.02, "RPBE": -2.06, "rev-vdW-DF2": -1.97, "HSE06": -2.13}, "methods_on_its_sign": "they agree"}], "taking_off_an_atom": {"about": "The energy to take one atom of the surface into the gas, alone or with ligands from within 5 Å. PET-MAD-S ranked up to 12 unlike atoms that have enough within that reach, mostly with only their own and the nearest others, and DFT relaxed what the easiest of those left behind. That had no further search, so each value is an upper bound on its reaction's energy in this cell. A lone atom was taken from a modified site. Bonds and moves are net changes, since a like atom can drop into the hole. Only these products were tried.", "from_this_surface": [{"leaves_as": "SiF(g)", "its_unpaired_electrons_in_r²SCAN+rVV10": 1, "energy_eV": {"r²SCAN+rVV10": 6.09, "RPBE": 4.97, "rev-vdW-DF2": 5.43, "HSE06": 6.03}, "methods_on_the_sign": "they agree", "bonds_cut": {"Si–Si": 3}, "its_ligands": "It had 1 of its 1 ligand already.", "atoms_tried": 2, "largest_move_of_the_rest_Å": 0.16, "doubts": ["Some of these results are doubtful; see the notes after them."], "notes_on_the_results": {"doubts": ["It has little or no gap in r²SCAN+rVV10, and the mesh was chosen for a slab with one."]}}, {"leaves_as": "SiF₂(g)", "its_unpaired_electrons_in_r²SCAN+rVV10": 0, "energy_eV": {"r²SCAN+rVV10": 5.18, "RPBE": 3.93, "rev-vdW-DF2": 4.36, "HSE06": 5.09}, "methods_on_the_sign": "they agree", "bonds_cut": {"Si–Si": 3, "Si–F": 1}, "its_ligands": "It had 1 of its 2 ligands, and took 1 from other atoms.", "atoms_tried": 2, "largest_move_of_the_rest_Å": 0.56, "doubts": ["Some of these results are doubtful; see the notes after them."], "notes_on_the_results": {"doubts": ["It has little or no gap in r²SCAN+rVV10, and the mesh was chosen for a slab with one.", "In RPBE the program warned of: uncompensated moments."]}}, {"leaves_as": "SiF₄(g)", "its_unpaired_electrons_in_r²SCAN+rVV10": 0, "energy_eV": {"r²SCAN+rVV10": 4.76, "RPBE": 3.88, "rev-vdW-DF2": 4.44, "HSE06": 4.84}, "methods_on_the_sign": "they agree", "bonds_cut": {"Si–Si": 3, "Si–F": 3}, "its_ligands": "It had 1 of its 4 ligands, and took 3 from other atoms.", "atoms_tried": 1, "largest_move_of_the_rest_Å": 0.55, "doubts": ["Some of these results are doubtful; see the notes after them."], "notes_on_the_results": {"doubts": ["It has little or no gap in r²SCAN+rVV10, and the mesh was chosen for a slab with one."]}}], "from_the_starting_surface": [{"leaves_as": "SiCl(g)", "its_unpaired_electrons_in_r²SCAN+rVV10": 1, "energy_eV": {"r²SCAN+rVV10": 6.27, "RPBE": 4.87, "rev-vdW-DF2": 5.66, "HSE06": 6.05}, "methods_on_the_sign": "they agree", "bonds_cut": {"Si–Si": 3}, "its_ligands": "It had 1 of its 1 ligand already.", "atoms_tried": 1, "largest_move_of_the_rest_Å": 0.15, "doubts": ["Some of these results are doubtful; see the notes after them."], "notes_on_the_results": {"doubts": ["It has little or no gap in r²SCAN+rVV10, and the mesh was chosen for a slab with one."]}}]}, "the_modified_layer": {"about": "All in r²SCAN+rVV10, as means over each group. For the surface's own atoms, two numbers are the values before and after the modification. Bonds are judged by distance. A back bond joins two of the starting surface's atoms, other than H and terminal groups, and counts as broken once it's 25% longer or another atom has gone into it. ICOHP (more negative for a stronger covalent bond, and not a bond energy) and the bond order ICOBI come from our DFT code's own, still provisional projection, and compare only between bonds of the same elements. Bader's charges are left out where their basins are in doubt. Löwdin's depend on the projection, and show only trends.", "added_atoms": [{"atoms": "9 F, bonded to 1 Si", "height_over_those_Å": 1.6, "Bader_charge_e": -0.86, "Löwdin_charge_e": -0.46, "F–Si": {"length_Å": 1.602, "ICOHP_eV": -8.14, "ICOBI": 0.67}}], "lowest_and_highest_added_atom_over_the_starting_top_Å": [-0.48, -0.48], "mean_distance_to_the_nearest_like_added_atom_Å": {"F": 3.84}, "the_surface's_atoms": [{"atoms": "9 Si, bonded to 1 F of the added atoms", "rise_Å": -0.02, "Bader_charge_e": [0.71, 0.88], "change_of_Löwdin_charge_e": 0.34, "back_bonds_an_atom": {"before": 3.0, "kept": 3.0}, "kept_back_bonds": {"to": "Si", "length_Å": [2.349, 2.344], "ICOHP_eV": [-5.52, -5.7], "ICOBI": [0.897, 0.895]}}], "broken_back_bonds_in_the_cell": 0}, "levels_eV": {"about": "The edges are the highest filled and lowest empty levels on the mesh, from the vacuum over the top face. The whole slab's are often states of its untreated back, so the upper half's take only levels with a third or more of their weight above about the starting slab's middle, and can jump by 1 eV or more as a level crosses that share. They are a thin slab's, which may be surface states, and aren't the bulk's ionisation energy or electron affinity.", "edges": {"r²SCAN+rVV10": {"before": {"whole_slab": [-5.92, -4.73], "upper_half": [-5.92, -4.73]}, "after": {"whole_slab": [-6.68, -5.52], "upper_half": [-6.68, -5.52]}}, "HSE06": {"before": {"whole_slab": [-6.25, -4.63], "upper_half": [-6.25, -4.63]}, "after": {"whole_slab": [-7.07, -5.47], "upper_half": [-7.07, -5.47]}}}, "rise_of_the_vacuum_level_over_the_held_atoms'_potential": {"r²SCAN+rVV10": 0.8, "RPBE": 0.77, "rev-vdW-DF2": 0.8, "HSE06": 0.84}}, "other_structures": {"others_that_r²SCAN+rVV10_relaxed_to_within_0.01_to_0.2_eV_a_cell": 0, "some_with_other_sites_or_bonds (which needn't be the next lowest)": [{"r²SCAN+rVV10_energy_above_this_one_eV_a_cell": 0.46, "added_atoms": "9 F bonded to 1 Si. Broken bonds of the surface's own: 9. New ones: 9."}]}, "structure": {"about": "Relaxed in r²SCAN+rVV10, in Cartesian Å, and without its 45 deepest atoms.", "cell": [[11.531, 0.0, 0.0], [-5.766, 9.986, 0.0], [0.0, 0.0, 30.0]], "added": ["F 7.69 4.44 12.13", "F 0.00 4.44 12.13", "F -1.92 7.77 12.13", "F 5.77 7.77 12.13", "F 1.92 1.11 12.13", "F 5.76 1.11 12.13", "F 1.92 7.77 12.13", "F 9.61 1.11 12.13", "F 3.84 4.44 12.13"], "others": ["Si 9.61 1.11 10.52", "Si 3.84 4.44 10.52", "Si 1.92 7.77 10.52", "Si 5.77 1.11 10.52", "Si 7.69 4.44 10.52", "Si 5.77 7.77 10.52", "Si 0.00 4.44 10.52", "Si -1.92 7.77 10.52", "Si 1.92 1.11 10.52", "Si 0.00 2.22 9.77", "Si 5.77 5.55 9.77", "Si 3.84 8.88 9.77", "Si 7.69 2.22 9.77", "Si -3.84 8.88 9.77", "Si 1.92 5.55 9.77", "Si 0.00 8.88 9.77", "Si -1.92 5.55 9.77", "Si 3.84 2.22 9.77"]}, "run_times": ["r²SCAN+rVV10 relaxation of the starting surface in our DFT code, with other functionals' single points (72 atoms): 517 s on 16 vCPUs (AMD EPYC).", "r²SCAN+rVV10 relaxations of a gas in our DFT code, with other functionals' single points, 8 runs (2 to 5 atoms): 69 to 1,851 s each on 8 vCPUs (AMD EPYC).", "relaxations with the treatment undone, on the learned potential PET-MAD-S (1.6): 69 s on 16 vCPUs (Intel Xeon 6975P-C).", "r²SCAN+rVV10 relaxations of the surfaces that products leave behind, in our DFT code, with other functionals' single points, 2 runs (67 to 70 atoms): 2,754 to 8,652 s each on 16 vCPUs (AMD EPYC, Intel Xeon).", "HSE06 single points in our DFT code, from r²SCAN+rVV10's states (70 atoms): 55 s on one H100.", "basin hopping on the learned potentials PET-MAD-XS and PET-MAD-S (1.6), 2 runs (72 atoms): 1,073 to 1,165 s each on 16 vCPUs (AMD EPYC).", "r²SCAN+rVV10 relaxations of a coverage's candidates in our DFT code, with other functionals' single points (72 atoms): 1,189 s on 16 vCPUs (Intel Xeon).", "relaxations with a learned potential, and not DFT, 2 runs (72 atoms): 1 s each on one shared H100.", "HSE06 single points in our DFT code, from r²SCAN+rVV10's states (70 atoms): 3,837 s on 32 vCPUs (AMD EPYC 9755).", "a look for atoms to remove, on the learned potential PET-MAD-S (1.6): 27 s on 16 vCPUs (AMD EPYC 9755)."]}